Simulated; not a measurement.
{"formula": "PtP2O7", "space_group": "P-1", "property": "effective masses", "method": {"name": "r²SCAN without spin–orbit coupling or phonons, as the bare bands' conductivity masses, averaged over each edge's carriers at 300 K", "program": "The DFT code and BoltzTraP2 26.3.1", "known_error": "We have no test on the edges of a gap that may lie between d levels, whose masses depend strongly on the functional."}, "notes": ["A carrier's mass is the harmonic mean over directions.", "The distance to the next band is the least at one k-point, among the states within 0.1 eV of the edge.", "Spin–orbit coupling on its heavy atoms can change the masses markedly.", "Coordinates of k are in the reciprocal axes of the conventional cell.", "The remaining notes are on the crystal's structure and ground state.", "In our tests on compounds of Rh, Ir, Pd, Pt or Au with oxygen or a halogen, the gap in r²SCAN was typically 30 to 50% narrower than HSE06's, which may itself be too wide."], "caution": "Some of these results are doubtful; see the notes after them.", "structure": {"cell": {"a": 4.744, "b": 6.844, "c": 7.981, "alpha": 91.67, "beta": 91.98, "gamma": 107.39}, "sites": [["Pt", "1a", 0, 0, 0], ["Pt", "1h", 0.5, 0.5, 0.5], ["P", "2i", 0.0436, 0.6476, 0.2674], ["P", "2i", 0.3832, 0.7496, 0.8117], ["O", "2i", 0.107, 0.3271, 0.571], ["O", "2i", 0.1435, 0.8393, 0.1673], ["O", "2i", 0.18, 0.5245, 0.8514], ["O", "2i", 0.1957, 0.8958, 0.815], ["O", "2i", 0.323, 0.5843, 0.2967], ["O", "2i", 0.3767, 0.2216, 0.0497], ["O", "2i", 0.481, 0.7484, 0.6312]], "relaxed_in": "r²SCAN", "starting_structure": "a calculated one from the Open Quantum Materials Database"}, "values": {"electron_mass_mₑ": 0.93, "electron_masses_by_direction_mₑ": {"along [1−1−1]": 0.46, "at 12° from [01−1]": 1.2, "at 25° from the normal to the bc plane": 5.6}, "electron_density_of_states_mass_mₑ": 1.5, "effective_density_of_conduction_states_at_300_K_per_cm3": 4.8e+19, "conduction_bottom_at": "Γ", "distance_to_the_next_conduction_band_eV": 0.29, "hole_mass_mₑ": 2.4, "hole_masses_by_direction_mₑ": {"at 7° from a": 1.6, "at 8° from [011]": 2.4, "at 13° from [01−1]": 5.1}, "hole_density_of_states_mass_mₑ": 2.4, "effective_density_of_valence_states_at_300_K_per_cm3": 9.5e+19, "valence_top_at": "zone-boundary point k = (0.5, −0.5, 0)", "distance_to_the_next_valence_band_eV": 0.2}, "ground_state": {"method": "r²SCAN", "program": "dft", "energy_above_hull_meV_per_atom": 0, "magnetic_order": "none"}, "notes_on_the_results": {"notes": ["The gap of these bands, 1.97 eV, is well under HSE06's with spin–orbit coupling, 3.42, so their edges may be other states than the real ones, or have other shapes."]}, "run_times": {"this_property": ["r²SCAN single point with band energies, 5 runs (20 atoms, 48 k-points): from 12 s (bands at 110 k-points) to 18 s (bands at 320 k-points) on 16 vCPUs (AMD EPYC), summing to 79 s.", "BoltzTraP2, band interpolation and Boltzmann transport (20 atoms, 5 bands, 634 irreducible k-points): 13 s on 4 vCPUs (AMD EPYC).", "Together these used 22 vCPU-minutes."]}}